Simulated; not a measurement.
{"title": "Diffusion of B through TiSi₂, as an interstitial", "series": ["B in silicides, between the sites", "Light impurities in TiSi₂, between the sites"], "method": "Plane-wave PAW DFT in VASP 6.6.1, in a neutral periodic cell of the ideal crystal, of fixed size, with no spin–orbit coupling. The supercells have no spin, though PBEsol tested the guest's main structures for a moment. The learned potentials PET-OMat-S 1.0 and PET-MAD-S 1.6 proposed structures and shaped the optimiser's steps, and give none of the values. r²SCAN relaxed them with quicker settings: a coarse 2×2×2 k-mesh, a smearing of 0.2 eV, a cutoff of 400 eV, and softer PAW datasets, some with fewer semicore shells. Those also gave the guest's force constants, by central differences with the host held still. Its final energies are single points at 500 eV, with the recommended or harder datasets, on a 5×5×5 mesh in the coarse mesh's density (Harris's energy), extrapolated from a smearing of 0.1 eV to none. For those each structure was given any symmetry that it had within 0.1 Å, and stretched to those datasets' lattice, which was relaxed at 800 eV. r²SCAN+rVV10, PBEsol and RPBE gave single points at those structures on the coarse mesh, stretched to each one's own lattice (for r²SCAN+rVV10 only to first order, by the pressure), and take r²SCAN's correction for the mesh and its force constants. Each relaxed its own gases and elements.", "search": "Between them the potentials found 9 forms and tried 46 paths. r²SCAN's runs on those that could matter numbered 12 for single points, 1 for relaxations and 3 for searches for saddles. Each new saddle that converged was followed down to its ends. Twenty random cases were searched again, harder and from another seed but with the same potentials. They gave no path that was over 0.02 eV (1%) lower. The guest may push out a host atom that stays near, but the crystal has no other defect. In a real film, grain boundaries are often much faster than the lattice.", "definitions": "A migration barrier is the highest saddle of the lowest path found on which the guest can travel without end in those directions, over its lowest form. Directions are on the conventional cell's three axes. The diffusivity is a lone interstitial's, from harmonic transition-state theory for each hop found, summed over the crystal's network of them. It counts only the guest's own vibrations, and leaves out the host's, tunnelling, recrossing, expansion, melting and changes of phase. The theory fails where a barrier is under a few kT, and an error of 0.1 eV is 0.75 decades at 400 °C. The activation energy and D₀ are those of the tangent to ln D against 1/kT. The permeability is the interstitials' steady flux times a film's thickness, with 1 bar of each named gas on one side and no guest on the other. It assumes a dilute solution, surfaces in equilibrium with the gases, and that no compound of the guest forms, so under a reactive gas it's only a coefficient, to be scaled down to the guest's real activity. A relaxation volume is the defect's swelling of the crystal at a fixed shape: the rise in the cell's pressure times its volume, over the bulk modulus for an even scaling of the perfect crystal. A free crystal's can differ much where the crystal is anisotropic or its atoms shift under pressure, and a small one even in sign. The strain energy is roughly what the even swelling would release, and hasn't been taken off.", "known_errors": "The main method was set against measurements of B, C, N or O in compounds: 1 of its activation energies was off by 8% (0.17 eV too high). That had too few cases for a verdict. Any other quantity here is unchecked. In tests, a still finer mesh moved barriers by up to 0.04 eV (3%) in eight cases, harder datasets at 600 eV by up to 0.01 eV (1%) in six, and a self-consistent density by as much in five. The fine mesh's own correction can be 0.2 eV (about 10%), so the path that the coarse one chose may not be quite the lowest. The cell's size wasn't tested. Relaxation volumes come from the coarse mesh, and were up to 12% off for five interstitials, and probably about 20% for copper's vacancy, though one doubtful test gave 50%. A hop that seemed to lie well under the highest had only one single point, which can miss its top.", "host": {"name": "TiSi₂", "structure": "the C54 phase", "space_group": "Fddd (70)", "r²SCAN lattice constants, Å": [4.783, 8.236, 8.526], "r²SCAN bulk modulus, under a uniform stretch with no relaxation, GPa": 151, "supercell": "96 sites, about 12 Å or more from their images", "formation energy, eV per atom": {"r²SCAN": -0.52, "r²SCAN+rVV10": -0.55, "PBEsol": -0.67, "RPBE": -0.52}, "r²SCAN mean Bader charges, e": {"Ti": 1.23, "Si": -0.62}}, "traps": "In r²SCAN, the Si vacancy binds this guest by 1.29 eV. In r²SCAN, the Ti vacancy binds this guest by 0.34 eV. Such traps lower the effective diffusivity, but not the steady permeation by interstitials.", "values": {"migration barrier within the (0 0 1) plane, eV": {"static": {"r²SCAN": 1.7, "r²SCAN+rVV10": 1.73, "PBEsol": 1.78, "RPBE": 1.61}, "with zero-point energies": {"r²SCAN": 1.67, "r²SCAN+rVV10": 1.69, "PBEsol": 1.74, "RPBE": 1.57}}, "migration barrier in all three dimensions, eV": {"static": {"r²SCAN": 2.01, "r²SCAN+rVV10": 2.03, "PBEsol": 1.98, "RPBE": 1.84}, "with zero-point energies": {"r²SCAN": 1.99, "r²SCAN+rVV10": 2.01, "PBEsol": 1.95, "RPBE": 1.81}}, "agreement": "r²SCAN, r²SCAN+rVV10, PBEsol and RPBE put the lowest static barrier from 1.61 to 1.78 eV, a spread of 10% of r²SCAN's value.", "directions": "At its barrier, travel within the (0 0 1) plane is by separate channels or layers that run different ways, and one guest keeps to one of them. They meet 2.00 eV over the lowest form, in r²SCAN with the quicker settings.", "diffusivity in the fastest direction": {"direction, in r²SCAN at 400 °C": "along [0 1 0]", "log₁₀ D, with D in m²/s": {"100 °C": {"r²SCAN": -28.7, "r²SCAN+rVV10": -29.1, "PBEsol": -29.7, "RPBE": -27.4}, "400 °C": {"r²SCAN": -18.5, "r²SCAN+rVV10": -18.7, "PBEsol": -19.1, "RPBE": -17.8}, "800 °C": {"r²SCAN": -13.8, "r²SCAN+rVV10": -13.9, "PBEsol": -14.2, "RPBE": -13.4}}, "activation energy at 400 °C, eV": {"r²SCAN": 1.7, "r²SCAN+rVV10": 1.72, "PBEsol": 1.77, "RPBE": 1.6}, "log₁₀ D₀ at 400 °C, with D₀ in m²/s": {"r²SCAN": -5.8, "r²SCAN+rVV10": -5.8, "PBEsol": -5.8, "RPBE": -5.8}}, "diffusivity in the slowest direction": {"direction, in r²SCAN at 400 °C": "along [0 0 1]", "log₁₀ D, with D in m²/s": {"100 °C": {"r²SCAN": -33.1, "r²SCAN+rVV10": -33.3, "PBEsol": -32.6, "RPBE": -30.7}, "400 °C": {"r²SCAN": -21.0, "r²SCAN+rVV10": -21.1, "PBEsol": -20.7, "RPBE": -19.7}, "800 °C": {"r²SCAN": -15.4, "r²SCAN+rVV10": -15.5, "PBEsol": -15.2, "RPBE": -14.6}}, "activation energy at 400 °C, eV": {"r²SCAN": 2.01, "r²SCAN+rVV10": 2.03, "PBEsol": 1.97, "RPBE": 1.83}, "log₁₀ D₀ at 400 °C, with D₀ in m²/s": {"r²SCAN": -5.9, "r²SCAN+rVV10": -5.9, "PBEsol": -6.0, "RPBE": -5.9}}, "log₁₀ of the permeability in the fastest direction, in atoms m⁻¹ s⁻¹": {"under B₂H₆ and H₂": {"100 °C": {"r²SCAN": -2.3, "r²SCAN+rVV10": -1.3, "PBEsol": -2.4, "RPBE": -2.0}, "400 °C": {"r²SCAN": 11.2, "r²SCAN+rVV10": 11.8, "PBEsol": 11.1, "RPBE": 11.4}, "800 °C": {"r²SCAN": 17.6, "r²SCAN+rVV10": 18.0, "PBEsol": 17.5, "RPBE": 17.7}}}}, "the lowest form, in r²SCAN": {"form": "The guest lies 1.67 Å from the nearest site, which is one of Si.", "guest's nearest atoms' distances, Å": {"Si": [2.0, 2.0, 2.04, 2.04], "Ti": [2.49, 2.49]}, "guest's Bader charge, e": -2.17, "guest's Bader volume, Å³": 13.3, "quanta of the guest's vibrations, meV": [61, 67, 81], "relaxation volume, Å³": 4.4, "strain energy of the fixed cell, eV": 0.01, "atoms around the guest (x y z from it, Å)": "Si -1.43 -0.87 1.10; Si 1.43 0.87 1.10; Si -0.09 1.51 -1.37; Si 0.09 -1.51 -1.37; Ti -1.17 2.00 0.91; Ti 1.17 -2.00 0.91; Ti -2.34 0.00 -1.18; Ti 2.34 0.00 -1.18; Ti 0.00 0.00 3.04"}, "the highest saddle for travel within the (0 0 1) plane, in r²SCAN": {"on a hop in which": "the guest moves 2.4 Å", "form": "The guest is on a site of Si, 0.67 Å from its centre. An atom of Si (1.9 Å from the guest) lies off the sites, or shares one.", "guest's nearest atoms' distances, Å": {"Si": [1.93, 2.03, 2.31], "Ti": [2.22]}, "guest's Bader charge, e": -1.47, "guest's Bader volume, Å³": 12.5, "quanta of the guest's vibrations across the path, meV": [48, 92], "relaxation volume, Å³": 8.8, "strain energy of the fixed cell, eV": 0.03, "atoms around the guest (x y z from it, Å)": "Si 1.36 -0.96 0.99; Si -0.82 0.23 -1.84; Ti -1.96 0.97 0.34; Si 0.43 2.24 0.35; Ti 1.58 -1.06 -1.70; Si -1.95 -1.81 0.31; Ti -0.74 -1.06 2.41; Si 1.64 1.72 -1.81; Ti 2.84 0.98 0.34; Si -0.78 1.72 2.50; Si -0.77 -2.47 -1.79; Ti 0.43 -3.23 0.33; Si 1.81 0.52 2.69"}, "the highest saddle for travel in all three dimensions, in r²SCAN": {"on a hop in which": "the guest moves 2.42 Å", "form": "The guest lies 1.15 Å from the nearest site, which is one of Si. Site with no atom of its own within 0.7 Å: Si (1.1 Å from the guest). An atom of Si (1.9 Å from the guest) lies off the sites, or shares one.", "guest's nearest atoms' distances, Å": {"Si": [1.91, 1.97, 2.39, 2.39], "Ti": [2.12]}, "guest's Bader charge, e": -1.55, "guest's Bader volume, Å³": 12.3, "quanta of the guest's vibrations across the path, meV": [61, 94], "relaxation volume, Å³": 8.7, "strain energy of the fixed cell, eV": 0.03, "atoms around the guest (x y z from it, Å)": "Si -0.94 -1.65 0.17; Si -0.53 1.88 -0.25; Ti 2.10 0.30 -0.14; Si 0.82 1.02 1.99; Si 0.80 -0.48 -2.20; Ti -2.69 0.26 -0.14; Ti 0.79 -1.74 1.96; Si -1.68 -0.37 2.15; Si -1.62 1.01 -2.34; Si 2.01 -2.54 -0.13; Ti -1.60 -1.80 -2.27; Ti 0.81 2.36 -2.31; Ti -1.60 2.35 2.00"}, "path": {"about": "These hops can be repeated without end, with any steps between forms that differ by under 0.35 Å, which are taken to have no barrier and aren't listed. Energies here are r²SCAN's with the quicker settings, which can be 0.1 eV or more off, over form A, which is the lowest. A form with no energy wasn't fully relaxed in DFT, and its shape may be a learned potential's.", "forms": {"A": {"energy, eV": 0.0, "form": "The guest lies 1.67 Å from the nearest site, which is one of Si.", "guest's nearest atoms' distances, Å": {"Si": [2.0, 2.0, 2.04, 2.04], "Ti": [2.49, 2.49]}}}, "hops": [{"from": "A", "to": "A", "in which": "the guest moves 2.4 Å", "top, eV": 1.7}]}, "run_times": ["a perfect crystal, relaxed in r²SCAN in VASP, 5 runs (2 to 12 atoms): 74 to 2,178 s each on 32 vCPUs (AMD EPYC, Intel Xeon).", "a perfect crystal, relaxed in PBEsol in VASP, 4 runs (2 to 12 atoms): 35 to 829 s each on 32 vCPUs (AMD EPYC, Intel Xeon).", "a perfect crystal, relaxed in RPBE in VASP, 4 runs (2 to 12 atoms): 33 to 1,400 s each on 32 vCPUs (AMD EPYC, Intel Xeon).", "a perfect crystal, relaxed in r²SCAN+rVV10 in VASP, 4 runs (2 to 12 atoms): 77 to 1,338 s each on 32 vCPUs (AMD EPYC, Intel Xeon).", "a reference gas, relaxed in r²SCAN in VASP, with its vibrations, 2 runs (2 to 8 atoms): 197 to 926 s each on 16 vCPUs (AMD EPYC).", "a reference gas, relaxed in PBEsol in VASP, with its vibrations, 2 runs (2 to 8 atoms): 195 to 347 s each on 16 vCPUs (AMD EPYC).", "a reference gas, relaxed in RPBE in VASP, with its vibrations, 2 runs (2 to 8 atoms): 90 to 338 s each on 16 vCPUs (AMD EPYC).", "a reference gas, relaxed in r²SCAN+rVV10 in VASP, with its vibrations, 2 runs (2 to 8 atoms): 550 to 2,376 s each on 16 vCPUs (AMD EPYC).", "single points in r²SCAN and r²SCAN+rVV10 in VASP, with Bader charges by critic2, and r²SCAN's levels on the fine mesh, 4 runs (96 to 97 atoms): 1,942 to 4,632 s each on 32 vCPUs (AMD EPYC, Intel Xeon).", "a PBEsol single point in VASP, on the coarse mesh, 4 runs (96 to 97 atoms): 421 to 573 s each on 16 vCPUs (AMD EPYC, Intel Xeon).", "a RPBE single point in VASP, on the coarse mesh, 4 runs (96 to 97 atoms): 398 to 634 s each on 16 vCPUs (AMD EPYC).", "a search for forms and paths with the learned potential PET-OMat-S 1.0, which only proposes structures (97 atoms): 297 s on 8 vCPUs (Intel Xeon).", "a search for forms and paths with the learned potential PET-MAD-S 1.6, which only proposes structures (97 atoms): 537 s on 8 vCPUs (AMD EPYC).", "the choice of the next runs, with any further paths from the learned potential PET-OMat-S 1.0, 5 runs: 1 to 3 s each on 4 vCPUs (AMD EPYC, Intel Xeon).", "a r²SCAN single point in VASP, to screen a proposed structure, 12 runs (97 atoms): 357 to 603 s each on 16 vCPUs (AMD EPYC, Intel Xeon).", "a r²SCAN relaxation in VASP, with the guest's force constants (97 atoms): 1,210 s on 32 vCPUs (Intel Xeon).", "a r²SCAN search for a saddle in VASP, with the guest's force constants and a descent to its ends, 3 runs (97 atoms): 2,701 to 6,500 s each on 32 vCPUs (AMD EPYC).", "PBEsol single points in VASP, with and without spin, 2 runs (97 atoms): 857 to 927 s each on 16 vCPUs (AMD EPYC)."]}